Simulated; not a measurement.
{"formula": "Mg2CdS3", "space_group": "Fdd2", "property": "barrier to an ion's migration", "of": {"ion": "Mg", "charge": 2, "mechanism": "interstitial", "path": "the easiest that leads in all three directions"}, "method": {"name": "r²SCAN in a supercell, on paths from nudged elastic bands in the learned potential PET-MAD", "program": "The DFT code, with UPET 0.3.1 and ASE 3.30 for the paths", "known_error": "For insulators' own interstitials we have compared only four barriers with measurements, and plain r²SCAN was 0.2 to 0.4 eV too low for F in three fluorites, and 0.06 for Ag in AgBr; the highest of those barriers is about 1.0 eV."}, "notes": ["The barrier is the least energy, above the lowest form of one isolated interstitial, at which the hops that were found join into one network in three directions. The energy to make the interstitial, its binding to other defects, and zero-point motion are left out.", "The supercell has 72 atoms and repeats every 11.5 Å, with the crystal's lattice held. The interstitial is made by adding Mg²⁺, against a uniform background charge, so no polaron goes with it.", "The potential's own figures, the hops' lengths, the neighbours at the saddle and the size corrections come from structures that the learned potential PET-MAD relaxed and DFT didn't. The potential was trained on r²SCAN, and has no notion of charge.", "Each energy has its own size correction, for the strain between the defect and its periodic copies, which the potential finds in a cell of 288 atoms.", "The search follows a limited number of forms and hops, and can miss a lower path.", "Fixed settings of the search for hops, unless a run says otherwise: BFGS relaxes the defect's forms to 0.015 eV/Å or for 150 steps, whichever comes first. Each hop is first relaxed halfway along, in up to 5 of the roomiest ways past the atoms in between. Only hops that may bear on a barrier, and a few more, get a band, by one of those ways. Another way gets one only if its middle lies below that band's top, so a lower way can be missed. A band starts with 5 to 9 images between its ends, and has springs of 1 eV/Å² and the improved tangent. FIRE moves it to 0.3 eV/Å or for 25 steps, and then, with its top image climbing and looser limits for the others, to 0.04 eV/Å or for 80 steps. A band that passes a resting place is split there. A top image that hasn't settled is then moved on its own, by BFGS. A hop is given up if its ends relax to other places, if over 0.12 eV/Å is left on its top image, or if an atom jumps over 2.2 Å between images. In a larger cell BFGS relaxes each form and saddle to 0.01 eV/Å or for 110 steps, with a saddle kept from moving along its unstable mode, or along its band if none is found. It counts as lost there if its fastest atom's distance to one of its 4 nearest neighbours changes by over 0.3 Å. Any band still running 120 minutes into the search is stopped, and so is any relaxation at 180 minutes.", "Fixed settings of the denser bands in PET-MAD: up to 12 hops that still have no saddle, and may decide the easiest path or the barrier that was asked for, get such bands from two starts, and keep the lower. Those have 7 to 35 images between their ends, whatever number the run has set, and springs of 5 eV/Å². FIRE moves them whole for up to 250 steps, and only then do their top images climb, by BFGS. They are given up 220 minutes into the search, and in this potential the search's other two limits on time are 180 minutes longer than usual.", "Fixed settings of DFT's correction of a hop: it takes up to 10 quasi-Newton steps, which start from the potential's force constants and move no atom over 0.2 Å. They end once the next is predicted to change the energy by under 0.02 eV, or 0.06 after the last that is allowed, and that change is added. A saddle whose first forces reach 0.15 eV/Å (rms) is also tested by a step off it, if any step is left.", "The remaining notes are on the crystal's structure and ground state.", "The gap in r²SCAN is typically 20 to 30% too narrow, by our tests."], "caution": "Some of these results are doubtful; see the notes after them.", "values": {"barrier_in_all_three_directions_eV": 1.03, "hops_calculated_in_DFT": [{"between": "form A and form F", "length_Å": 2.35, "direction": "along ⟨201⟩", "saddle_above_the_lowest_form_eV": 0.92}, {"between": "form C and form F", "length_Å": 2.36, "saddle_above_the_lowest_form_eV": 0.92}, {"between": "form E and form E", "atoms_move_by_Å": [2.51, 2.51], "saddle_above_the_lowest_form_eV": 0.94}, {"between": "form E and form E", "atoms_move_by_Å": [2.51, 2.51], "saddle_above_the_lowest_form_eV": 0.99}, {"between": "form E and form G", "atoms_move_by_Å": [2.51, 2.51], "saddle_above_the_lowest_form_eV": 0.99}, {"between": "form E and form G", "atoms_move_by_Å": [2.51, 2.51], "saddle_above_the_lowest_form_eV": 1.02}, {"between": "form E and form G", "atoms_move_by_Å": [2.52, 2.5], "saddle_above_the_lowest_form_eV": 1.02}, {"between": "form E and form G", "atoms_move_by_Å": [2.52, 2.5], "saddle_above_the_lowest_form_eV": 1.03}, {"between": "form B and form E", "length_Å": 2.46, "direction": "along ⟨201⟩", "saddle_above_the_lowest_form_eV": 1.03}, {"between": "form E and form F", "atoms_move_by_Å": [2.54, 2.52], "saddle_above_the_lowest_form_eV": 1.04}, {"between": "form C and form E", "length_Å": 2.47, "saddle_above_the_lowest_form_eV": 1.04}, {"between": "form B and form G", "length_Å": 2.44, "saddle_above_the_lowest_form_eV": 1.06}, {"between": "form G and form G", "atoms_move_by_Å": [2.5, 2.5], "saddle_above_the_lowest_form_eV": 1.06}, {"between": "form C and form F", "length_Å": 2.53, "direction": "along ⟨201⟩", "saddle_above_the_lowest_form_eV": 1.06}, {"between": "form D and form E", "length_Å": 2.46, "direction": "along ⟨201⟩", "saddle_above_the_lowest_form_eV": 1.06}, {"between": "form E and form F", "atoms_move_by_Å": [2.53, 2.51], "saddle_above_the_lowest_form_eV": 1.06}, {"between": "form F and form G", "atoms_move_by_Å": [2.54, 2.5], "saddle_above_the_lowest_form_eV": 1.07}, {"between": "form A and form G", "length_Å": 2.47, "saddle_above_the_lowest_form_eV": 1.08}, {"between": "form F and form F", "atoms_move_by_Å": [2.53, 2.53], "saddle_above_the_lowest_form_eV": 1.09}, {"between": "form E and form F", "atoms_move_by_Å": [2.53, 2.51], "saddle_above_the_lowest_form_eV": 1.09}, {"between": "form F and form G", "atoms_move_by_Å": [2.54, 2.5], "saddle_above_the_lowest_form_eV": 1.1}], "energy_above_the_lowest_form_eV": {"form A": 0.0, "form B": 0.02, "form C": 0.03, "form D": 0.1}, "neighbours_of_the_ion_that_moves_farthest": {"at_the_limiting_saddle": "3 S at 2.33 to 2.46 Å and 1 Cd at 3.14 Å", "nearest_other_atom_there": "Mg at 3.01 Å", "nearest_S_there_had_they_not_moved": "2.11 to 2.50 Å"}, "size_correction_in_the_barrier_eV": 0.01, "by_the_learned_potential_alone": {"barrier_in_all_three_directions_eV": 1.11, "energies_along_the_limiting_hop_without_size_correction_eV": [0.62, 0.87, 1.05, 1.09, 1.1, 0.92, 0.67], "limiting_hop_bows_by_Å": 0.1}}, "structure": {"cell": {"a": 8.102, "b": 24.308, "c": 11.464}, "sites": [["Mg", "8a", 0, 0, 0], ["Mg", "8a", 0, 0, 0.4994], ["Mg", "16b", 0.0008, 0.166, 0.4989], ["Cd", "16b", 0.0007, 0.3319, 0.4992], ["S", "16b", 0.0003, 0.2464, 0.3703], ["S", "16b", 0.0077, 0.0814, 0.8751], ["S", "16b", 0.0073, 0.4171, 0.8775]], "relaxed_in": "r²SCAN", "starting_structure": "a calculated one from the Alexandria database"}, "ground_state": {"method": "r²SCAN", "program": "dft", "energy_above_hull_meV_per_atom": 21, "magnetic_order": "none"}, "notes_on_the_results": {"notes": ["As the potential relaxes it, without DFT, the interstitial can rest in several forms. Form A is at (0.25, 0.08, 0.00), with 4 S at 2.41 Å, 2 Cd at 3.10 Å and 4 Mg at 3.09 Å. Form B, which is 0.02 eV higher, is at (0.50, 0.00, 0.25), with 4 S at 2.41 Å, 2 Cd at 3.11 Å and 4 Mg at 3.08 Å. Form C, which is 0.03 eV higher, is at (0.01, 0.16, 0.24), with 4 S at 2.41 Å, 2 Cd at 3.10 Å and 4 Mg at 3.07 to 3.11 Å. Form D, which is 0.11 eV higher, is at (0.00, 0.00, 0.25), with 4 S at 2.41 Å, 2 Cd at 3.12 Å and 4 Mg at 3.08 Å. Form E, which is 0.62 eV higher, is at (0.00, 0.75, 0.12), with 6 S at 2.66 to 2.71 Å, 1 Cd at 2.85 Å and 3 Mg at 2.85 Å. Form F, which is 0.67 eV higher, is at (0.24, 0.34, 0.37), with 6 S at 2.63 to 2.75 Å, 2 Cd at 2.88 Å and 2 Mg at 2.88 Å. Form G, which is 0.68 eV higher, is at (0.26, 0.33, 0.88), with 6 S at 2.65 to 2.73 Å, 1 Cd at 2.85 Å and 3 Mg at 2.85 Å.", "For the lowest interstitial, the limiting saddle, the other forms and the other saddles, DFT's energy is that of a structure which the potential relaxed and DFT didn't, since DFT's forces on it were already small.", "On the potential's interstitial and saddle, r²SCAN found forces of 0.05 eV/Å (rms), for which the change from relaxing, under 0.02 eV, was only estimated.", "Of 26 candidate hops, the potential has a finished band for 23. With no correction for the cell's size, it has the limiting hop's top at 1.10 eV. The lowest hops that this calculation left to the potential are one from form G to form G, in which 2 atoms move together, by 2.51 and 2.51 Å, with its top at 1.13 eV; one from form A to form G, of 2.46 Å along ⟨201⟩, at 1.17 eV. Those with no finished band include one from form D to form F, of 2.54 Å, whose roughly relaxed middle lies at 1.20 eV.", "The easiest path, which crosses the crystal along a, takes 0.99 eV, by a calculation that rests partly on structures which only the potential relaxed.", "In the supercell the potential has 1.04 eV for the saddle that limits its own easiest path, and on the same structures, with no atom moved, a second potential, PET-OMat, has 0.90 eV."]}, "run_times": {"this_property": ["The learned potential PET-MAD, relaxations and nudged elastic bands for an interstitial's hops, then single points of the smaller cell in PET-OMat (73 atoms, at least 23 paths, minima and saddles relaxed again with 289 atoms): 7.4 min on 16 vCPUs (AMD EPYC).", "The learned potential PET-MAD, finite-difference Hessian to precondition DFT's steps, 25 runs (73 atoms): 43 to 98 s each on 4 vCPUs, summing to 31 min.", "r²SCAN single point, 25 runs (73 atoms, 1 k-point, charged cell): 22 to 41 s each on 4 vCPUs (AMD EPYC), summing to 12 min.", "Together these used 4.8 vCPU-hours."]}}